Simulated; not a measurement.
{"formula": "Cs3Na3MnCl8", "space_group": "R-3m", "property": "relaxed structure and formation energy", "method": {"name": "r²SCAN+U+rVV10 (U = 1.7 eV on Mn)", "program": "dft", "known_error": "On oxides and halides with a U in our tests, it missed measured formation enthalpies by 0.03 eV per atom and volumes by 2% on average. Its competing phases and elements may have used any of our builds. Put on one zero, their energies agreed within 0.13 meV per atom in nine of ten, but about one magnetic run in fifty ended in another state."}, "notes": ["A learned potential took the relaxation's first steps, and DFT finished it. No distortion of lower symmetry was looked for, except any that an order of spins or orbitals brings, so the crystal may be unstable against one.", "The hull is built from a list of measured and predicted phases of these elements, in the same method. Most of those were relaxed by a learned potential and then loosely by DFT, which in a few left the potential's cell as it was.", "The energies of the metals with a U, and of O₂, F₂ and Cl₂, each have a shift that is fitted to measured formation enthalpies.", "A label such as Cl1 counts that element's sites, in the structure's order.", "The formation energy is relative to bcc Cs, bcc Na, Mn's fitted energy and Cl₂'s fitted energy.", "Our list of phases has no other structure of this formula, so none was compared.", "In our tests on five chlorides and bromides, the gap in r²SCAN with a U was up to 1.5 eV too narrow.", "r²SCAN+U+rVV10 can choose the wrong magnetic order, or give one to a crystal that really has none."], "caution": "Some of these results are doubtful; see the notes after them.", "structure": {"cell": {"a": 8.186, "c": 23.519}, "sites": [["Cs", "9d", 0.5, 0, 0.5], ["Na", "9e", 0.5, 0, 0], ["Mn", "3a", 0, 0, 0], ["Cl", "6c", 0, 0, 0.2694], ["Cl", "18h", 0.1526, 0.8474, 0.0604]], "relaxed_in": "r²SCAN+U+rVV10 (U = 1.7 eV on Mn)", "before_relaxation": {"source": "a calculated one from the Alexandria database", "space_group": "R-3m", "cell": {"a": 8.46, "c": 23.584}, "sites": [["Cs", "9d", 0.5, 0, 0.5], ["Na", "9e", 0.5, 0, 0], ["Mn", "3a", 0, 0, 0], ["Cl", "6c", 0, 0, 0.2689], ["Cl", "18h", 0.149, 0.851, 0.0601]]}}, "values": {"formation_energy_eV_per_atom": -2.03, "energy_above_hull_meV_per_atom": 77, "band_gap_eV": 4.11, "gap_is_direct": false, "least_direct_gap_eV": 4.12, "density_g_per_cm3": 2.94, "volume_Å3_per_atom": 30.33, "magnetic_order": "ferromagnetic", "kind_of_order_is_decided_in_this_method": false, "net_moment_μB_per_formula_unit": 5.0, "dimensions_of_bonding": 3, "is_polar": false, "nearest_neighbours_Å": {"Mn–Cl": 2.59, "Na–Cl": 2.8, "Cs–Cl": 3.38}, "neighbours": {"Cs": "6 Cl at 3.38 Å", "Na": "6 Cl (2 at 2.80 and 4 at 2.85 Å) [NaCl₆ octahedron, angles 78 to 102°]", "Mn": "6 Cl at 2.59 Å [MnCl₆ octahedron]", "Cl1": "3 Na at 2.80 Å and 3 Cs at 3.38 Å", "Cl2": "1 Mn at 2.59 Å, 2 Na at 2.85 Å and 2 Cs at 3.38 Å"}, "lowest_mixture_of_other_formulas": [{"formula": "Cs2MnCl4", "space_group": "I4/mmm", "share_of_atoms": 0.467, "formation_energy_eV_per_atom": -2.071, "structure_is_from": "the Materials Project"}, {"formula": "NaCl", "space_group": "Fm-3m", "share_of_atoms": 0.4, "formation_energy_eV_per_atom": -2.091, "structure_is_from": "the Materials Project"}, {"formula": "CsCl", "space_group": "Pm-3m", "share_of_atoms": 0.133, "formation_energy_eV_per_atom": -2.285, "structure_is_from": "the Materials Project"}], "energy_above_that_mixture_meV_per_atom": 77}, "notes_on_the_results": {"notes": ["Another state ties with parallel spins, which are shown by convention.", "Through its 6 Cl, Na shares edges with 4 Na and 2 Mn. Through its 6 Cl, Mn shares edges with 6 Na. That count leaves out Cs.", "The magnetic order is undecided, since the lowest states are too close to rank with confidence. The spins lie 8.2 Å or more apart and hardly couple, so they would be paramagnetic at all but the lowest temperatures.", "The gap depends on the order: in r²SCAN+U+rVV10 and on the same k-points, another state, with opposed spins and no net moment, has a gap that is 0.11 eV wider.", "Occupations of the d shells' natural orbitals, out of 1 for each spin, with U = 1.7 eV on Mn: Mn, majority 1.00 × 5 and minority 0.09 × 2, 0.02 × 3.", "The band gap is indirect, from the zone-boundary point k = (0, 0.5, 1) to Γ. Both edges of the gap belong to the majority spin. The least direct gap within one spin lies at Γ. Here k is in the reciprocal axes of the conventional cell."]}, "run_times": {"relaxation_and_ground_state": ["The learned potential PET-OMat, first guess at the structure, which DFT may not use (15 atoms): 12 s on 4 vCPUs (AMD EPYC).", "r²SCAN+U+rVV10 single point, 3 runs (15 atoms, spin-polarised): from 5 s (16 k-points, light settings) to 6 s (32 k-points, light settings) on 4 vCPUs (AMD EPYC), summing to 17 s.", "r²SCAN+U+rVV10 single point, 5 runs (spin-polarised): from 5 s (30 atoms, 16 k-points, light settings) to 15 s (30 atoms, 54 k-points) on 16 vCPUs (AMD EPYC), summing to 38 s.", "r²SCAN+U+rVV10 relaxation (15 atoms, 25 k-points, spin-polarised, 5 steps): 7 s on 16 vCPUs (AMD EPYC).", "r²SCAN+U+rVV10 single point with band energies, 2 runs (15 atoms, 108 k-points, spin-polarised): 10 s (bands at 35 k-points) and 10 s (bands at 22 k-points) on 16 vCPUs (AMD EPYC).", "Together these used 19 vCPU-minutes."]}}